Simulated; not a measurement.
{"material": "amorphous SiO₂/largely crystalline HfO₂ with an oxide layer of 75% Sr and 25% B", "family": "dipole layers between amorphous silica and largely crystalline hafnia", "design": {"dopant": "B", "codopant": "Sr", "share": 75}, "added_cations_1e14_per_cm2": {"B": 1.81, "Sr": 5.44}, "method": "Learned potentials made this structure. NEP89 quenched the two films, and PET-MAD relaxed them, and then, with every mass set to 25 u, melted the middle of the stack at 5000 K, held it at 3200 K for 4.5 ps, cooled it to 1400 K in 9 ps and then to 100 K, and relaxed it. r²SCAN at 500 eV (PAW, Γ point, dipole correction) then relaxed it for up to 12 steps, towards 0.12 eV/Å. Atoms tagged 0 stayed where the potentials put them, and those tagged 2 moved as one body. The undoped stacks' and crystalline oxides' values were calculated beforehand in the DFT code, with the same PAW files. A threshold shift is the vacuum step of a blank, which is the same stack with a layer of HfO₂, less this stack's.", "check_against_measurements": "This method missed its check: for six elements, differences between mean shifts were 0.32 V off, where 0.25 was allowed and predicting no change gives 0.44. That supports a large change's direction, and not its size. The other quantities are unchecked. No measured shift was compared for B. Measured with Sr alone, in other stacks: the most negative of five caps of unknown dose (Kirsch et al., Applied Physics Letters, 2008), whose shifts were 0.25 to 0.6 V in size (Sivasubramani et al., VLSI Symposium 2007).", "limits": "There is no silicon channel, gate metal or fixed charge, and the layer was put at the interface by hand. The potentials have no explicit long-range electrostatics. PET-MAD's energies favour large dipoles more than r²SCAN's do, so it probably exaggerates differences between layers. The slab's free faces can set its gap. The melt's height is fixed by an assumed volume for each oxide, which the added thickness mostly repeats.", "note": "This is one small glass. Its step scatters from glass to glass by 0.6 to 1.2 V, depending on the layer, so only the mean of many is a prediction. A state's shares are as the DFT code divides it among the atoms, and another division would give other shares.", "zero_of_the_shifts": "The blank only adds HfO₂ to HfO₂, which should shift nothing, yet its vacuum step lies 0.26 ± 0.05 V from that of the stack with no layer, for an unknown cause. So the zero of these shifts is unsure by about that much, and those from the blank were mostly more negative than the measured ones.", "threshold_shift_of_all_cells_V": {"mean": -0.932, "standard_error": 0.089, "cells": 127, "mean_from_the_stack_with_no_layer": -0.661}, "r2SCAN": {"vacuum_step_hafnia_less_silica_eV": 0.387, "slab_gap_eV": 3.363, "highest_filled_state_shares": {"O": 0.93, "Si": 0.0, "Hf": 0.02, "Sr": 0.03, "B": 0.02}, "lowest_empty_state_shares": {"O": 0.69, "Si": 0.26, "Hf": 0.0, "Sr": 0.05, "B": 0.0}, "threshold_shift_V": -2.012, "largest_force_left_eV_per_angstrom": 0.092, "dopants": {"B": {"effective_coordination_number": 2.96, "oxygen_bond_angstrom": 1.378, "share_of_its_oxygens_on_Si": 0.0, "share_of_its_oxygens_on_Hf": 0.5}, "Sr": {"effective_coordination_number": 5.53, "oxygen_bond_angstrom": 2.528, "share_of_its_oxygens_on_Si": 0.37, "share_of_its_oxygens_on_Hf": 0.67}}, "Si_O_Si_bridges": 44, "oxygens_on_one_Si": 8, "O_O_bonds": 0}, "structure_from_the_learned_potentials": {"cell_angstrom": [10.5, 10.5, 29.0], "elements": "O Si O O O O O O O O O O O Si Si Si O O Si Si O O O O Si Si O Si Si O Si O Si O O O O Si O Si Si O O O Si O O O O O Si O O O O O O O Si O Si O Si O O Si Si Si Si O O O O Hf O O O Hf O O O Hf O O Hf O O Hf Hf O O Hf O O O O Hf O O O O Hf Hf O Hf O Hf Hf O Hf O O O Hf O O Hf O O Hf O O O Hf Hf O Hf O O O O Hf Hf O O Hf O O O O O Hf O O Sr Sr O O Sr Sr O Sr B O O O B Sr O O O", "tags": "10011000111011110011001000001110011011000111110101101001111000011100110012112122211122112221111112212122222121121222112122112111221221122111222111111111111111111", "positions_angstrom": [[9.101, 9.355, 12.708], [8.002, 7.991, 6.048], [7.133, 3.147, 7.419], [7.808, 6.579, 9.49], [0.53, 4.395, 9.45], [8.863, 3.274, 5.512], [6.727, 7.056, 5.662], [1.797, 2.548, 8.498], [2.608, 1.01, 11.326], [4.494, 5.023, 12.894], [1.25, 6.501, 10.396], [3.029, 1.208, 6.584], [0.244, 10.417, 10.919], [7.897, 10.387, 13.136], [4.853, 5.071, 14.569], [2.096, 7.669, 11.088], [7.755, 9.486, 5.387], [6.931, 1.698, 5.163], [4.2, 5.61, 11.443], [4.093, 0.416, 11.708], [6.109, 5.636, 7.795], [7.339, 0.576, 7.523], [7.128, 3.093, 12.397], [2.779, 5.827, 8.4], [5.842, 5.8, 6.208], [6.678, 1.872, 8.29], [9.803, 2.257, 7.967], [6.895, 0.259, 5.964], [4.232, 8.939, 9.5], [3.719, 5.939, 15.316], [5.3, 10.161, 14.354], [10.271, 7.116, 8.18], [10.006, 3.238, 6.649], [4.093, 10.238, 13.174], [5.017, 1.772, 11.642], [5.298, 10.439, 5.966], [5.558, 5.591, 10.518], [6.644, 1.913, 11.405], [10.113, 4.796, 7.095], [2.876, 5.554, 6.8], [8.895, 7.682, 8.838], [7.003, 2.216, 9.831], [4.672, 3.476, 14.88], [4.778, 9.913, 10.657], [10.097, 9.075, 11.487], [0.851, 1.521, 13.157], [8.03, 8.326, 7.633], [3.102, 4.634, 10.667], [1.516, 6.285, 6.215], [3.476, 7.049, 11.706], [0.971, 1.144, 11.638], [4.183, 9.732, 8.132], [7.4, 0.527, 11.702], [0.881, 2.665, 6.0], [4.234, 6.1, 6.077], [9.344, 8.458, 10.178], [0.943, 8.294, 12.034], [2.692, 8.62, 9.913], [1.92, 5.242, 9.689], [3.01, 3.944, 6.607], [10.464, 6.344, 6.756], [6.355, 4.455, 5.392], [4.367, 0.51, 7.17], [6.472, 5.126, 14.642], [0.203, 2.285, 10.67], [6.186, 6.395, 9.238], [2.219, 2.569, 6.918], [7.271, 3.165, 5.807], [0.369, 2.782, 9.161], [5.306, 7.754, 9.245], [9.401, 7.14, 5.75], [5.075, 1.674, 8.072], [3.87, 7.314, 20.13], [9.193, 10.081, 23.41], [3.972, 2.094, 20.216], [0.463, 6.835, 15.484], [5.693, 8.617, 22.016], [9.302, 6.096, 19.686], [2.193, 0.84, 21.83], [2.194, 3.366, 22.018], [7.444, 0.874, 23.785], [5.668, 0.709, 19.705], [0.62, 4.766, 19.815], [1.886, 7.067, 17.857], [7.442, 7.499, 22.306], [3.941, 6.125, 23.777], [3.951, 4.798, 20.065], [6.661, 2.865, 14.495], [2.194, 10.082, 23.411], [3.944, 8.933, 23.837], [9.191, 0.835, 21.827], [4.07, 3.446, 18.64], [7.393, 2.119, 20.156], [8.264, 1.106, 14.124], [7.672, 3.073, 16.193], [7.471, 6.899, 20.201], [7.364, 3.035, 18.184], [3.943, 0.875, 23.781], [2.193, 8.615, 22.019], [5.543, 1.979, 18.116], [5.694, 6.091, 21.824], [2.3, 6.015, 19.632], [3.943, 2.25, 22.31], [9.193, 3.36, 22.021], [5.693, 4.834, 23.406], [7.44, 3.685, 23.836], [3.942, 7.501, 22.308], [0.307, 3.272, 18.573], [7.442, 8.933, 23.833], [1.833, 5.531, 16.177], [2.202, 2.328, 18.341], [0.444, 3.682, 23.836], [8.759, 4.38, 18.772], [5.694, 10.084, 23.41], [9.195, 8.612, 22.018], [0.44, 6.123, 23.786], [9.006, 0.689, 19.709], [9.663, 4.13, 14.067], [9.196, 6.084, 21.825], [2.317, 0.767, 19.643], [2.187, 6.089, 21.827], [3.944, 3.684, 23.836], [9.82, 9.523, 19.432], [0.38, 8.462, 18.172], [0.443, 7.495, 22.311], [5.628, 1.223, 14.556], [5.611, 6.248, 19.584], [1.737, 9.957, 18.32], [0.444, 8.932, 23.837], [7.442, 6.126, 23.777], [0.314, 4.256, 16.886], [2.193, 4.833, 23.409], [7.442, 2.247, 22.311], [0.533, 7.278, 20.139], [5.726, 7.342, 18.016], [0.444, 2.247, 22.31], [5.693, 3.367, 22.015], [7.257, 10.286, 18.98], [5.958, 4.494, 18.481], [0.396, 1.762, 20.165], [5.696, 0.841, 21.829], [9.193, 4.832, 23.41], [0.441, 0.872, 23.782], [2.826, 4.808, 17.833], [10.142, 1.937, 15.305], [2.943, 3.03, 13.121], [4.062, 10.149, 19.467], [9.272, 1.883, 18.067], [9.185, 4.448, 11.691], [8.7, 5.464, 15.96], [8.764, 7.735, 15.223], [3.779, 8.63, 17.562], [10.04, 7.908, 15.583], [1.517, 4.132, 14.682], [4.995, 9.41, 15.702], [6.654, 9.495, 13.686], [0.498, 4.32, 13.729], [7.32, 8.736, 16.917], [10.439, 9.05, 16.282], [9.288, 7.101, 17.995], [0.886, 4.535, 12.46]]}, "structure_after_r2SCAN": {"cell_angstrom": [10.5, 10.5, 29.0], "elements": "O Si O O O O O O O O O O O Si Si Si O O Si Si O O O O Si Si O Si Si O Si O Si O O O O Si O Si Si O O O Si O O O O O Si O O O O O O O Si O Si O Si O O Si Si Si Si O O O O Hf O O O Hf O O O Hf O O Hf O O Hf Hf O O Hf O O O O Hf O O O O Hf Hf O Hf O Hf Hf O Hf O O O Hf O O Hf O O Hf O O O Hf Hf O Hf O O O O Hf Hf O O Hf O O O O O Hf O O Sr Sr O O Sr Sr O Sr B O O O B Sr O O O", "tags": "10011000111011110011001000001110011011000111110101101001111000011100110012112122211122112221111112212122222121121222112122112111221221122111222111111111111111111", "positions_angstrom": [[9.215, 9.375, 12.676], [8.002, 7.991, 6.048], [7.133, 3.147, 7.419], [7.821, 6.574, 9.478], [0.537, 4.388, 9.452], [8.863, 3.274, 5.512], [6.727, 7.056, 5.662], [1.797, 2.548, 8.498], [2.709, 0.956, 11.275], [4.585, 4.952, 12.86], [1.286, 6.494, 10.39], [3.029, 1.208, 6.584], [0.365, 10.362, 10.822], [7.974, 10.365, 13.055], [4.985, 4.978, 14.531], [2.153, 7.636, 11.096], [7.755, 9.486, 5.387], [6.931, 1.698, 5.163], [4.241, 5.56, 11.434], [4.184, 0.36, 11.698], [6.109, 5.636, 7.795], [7.339, 0.576, 7.523], [7.212, 3.072, 12.367], [2.779, 5.827, 8.4], [5.842, 5.8, 6.208], [6.678, 1.872, 8.29], [9.803, 2.257, 7.967], [6.895, 0.259, 5.964], [4.276, 8.926, 9.491], [3.882, 5.861, 15.294], [5.408, 10.068, 14.308], [10.271, 7.116, 8.18], [10.006, 3.238, 6.649], [4.167, 10.164, 13.152], [5.106, 1.719, 11.648], [5.298, 10.439, 5.966], [5.591, 5.575, 10.501], [6.724, 1.897, 11.383], [10.113, 4.796, 7.095], [2.876, 5.554, 6.8], [8.895, 7.682, 8.838], [7.02, 2.234, 9.809], [4.773, 3.386, 14.829], [4.879, 9.874, 10.634], [10.185, 9.064, 11.451], [0.954, 1.432, 13.106], [8.03, 8.326, 7.633], [3.149, 4.601, 10.634], [1.516, 6.285, 6.215], [3.518, 6.995, 11.712], [1.066, 1.093, 11.579], [4.183, 9.732, 8.132], [7.516, 0.518, 11.613], [0.881, 2.665, 6.0], [4.234, 6.1, 6.077], [9.374, 8.437, 10.178], [1.007, 8.276, 12.036], [2.752, 8.592, 9.929], [1.938, 5.217, 9.701], [3.01, 3.944, 6.607], [10.464, 6.344, 6.756], [6.355, 4.455, 5.392], [4.367, 0.51, 7.17], [6.607, 4.992, 14.581], [0.264, 2.235, 10.656], [6.202, 6.387, 9.232], [2.219, 2.569, 6.918], [7.271, 3.165, 5.807], [0.372, 2.778, 9.168], [5.331, 7.742, 9.198], [9.401, 7.14, 5.75], [5.075, 1.674, 8.072], [4.067, 7.083, 20.001], [9.393, 9.833, 23.304], [4.17, 1.853, 20.104], [0.626, 6.686, 15.412], [5.893, 8.37, 21.911], [9.506, 5.869, 19.598], [2.393, 0.593, 21.724], [2.394, 3.118, 21.913], [7.644, 0.627, 23.68], [5.862, 0.483, 19.6], [0.823, 4.536, 19.712], [2.06, 6.845, 17.754], [7.642, 7.251, 22.201], [4.142, 5.878, 23.672], [4.134, 4.556, 19.97], [6.778, 2.76, 14.465], [2.394, 9.835, 23.306], [4.144, 8.686, 23.732], [9.391, 0.587, 21.721], [4.268, 3.224, 18.543], [7.6, 1.888, 20.05], [8.322, 1.076, 14.055], [7.84, 2.934, 16.119], [7.673, 6.662, 20.095], [7.56, 2.82, 18.121], [4.144, 0.627, 23.676], [2.394, 8.368, 21.913], [5.747, 1.77, 18.016], [5.894, 5.844, 21.719], [2.5, 5.787, 19.542], [4.143, 2.002, 22.205], [9.393, 3.113, 21.916], [5.894, 4.587, 23.301], [7.64, 3.437, 23.731], [4.142, 7.254, 22.202], [0.517, 3.043, 18.481], [7.642, 8.685, 23.728], [1.996, 5.379, 16.13], [2.4, 2.09, 18.234], [0.645, 3.434, 23.731], [8.967, 4.152, 18.687], [5.894, 9.836, 23.304], [9.395, 8.364, 21.913], [0.641, 5.875, 23.681], [9.213, 0.468, 19.608], [9.804, 4.052, 14.011], [9.397, 5.837, 21.72], [2.527, 0.532, 19.536], [2.388, 5.842, 21.722], [4.144, 3.437, 23.73], [9.984, 9.286, 19.333], [0.555, 8.25, 18.074], [0.643, 7.248, 22.206], [5.705, 1.131, 14.526], [5.818, 6.023, 19.48], [1.932, 9.71, 18.229], [0.644, 8.684, 23.732], [7.643, 5.878, 23.672], [0.503, 4.023, 16.776], [2.393, 4.586, 23.304], [7.642, 2.0, 22.206], [0.732, 7.052, 20.022], [5.957, 7.094, 17.899], [0.644, 1.999, 22.205], [5.893, 3.12, 21.91], [7.455, 10.084, 18.862], [6.163, 4.272, 18.406], [0.596, 1.531, 20.049], [5.896, 0.594, 21.724], [9.394, 4.585, 23.304], [0.641, 0.625, 23.676], [3.011, 4.582, 17.728], [10.251, 1.872, 15.25], [3.074, 2.921, 13.084], [4.27, 9.924, 19.328], [9.474, 1.666, 17.951], [9.178, 4.607, 11.771], [8.865, 5.29, 15.965], [8.911, 7.508, 15.052], [3.985, 8.37, 17.46], [10.164, 7.722, 15.478], [1.674, 4.084, 14.542], [5.178, 9.253, 15.629], [6.737, 9.446, 13.547], [0.627, 4.257, 13.629], [7.548, 8.545, 16.855], [10.482, 8.866, 16.219], [9.471, 6.862, 17.894], [0.951, 4.483, 12.346]]}, "run_times": ["melt and quench of 2 cells with the learned potential PET-MAD, 64 runs (161 atoms): 2,542 to 6,473 s each on 4 vCPUs (AMD EPYC, Intel Xeon).", "r²SCAN relaxation, 127 runs (161 atoms): 115 to 875 s each on 16 vCPUs (AMD EPYC, Intel Xeon).", "HSE06 single point, 4 runs (161 atoms): 391 to 465 s each on 16 vCPUs (AMD EPYC)."]}